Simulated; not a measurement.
{"series": "Guests put into the same voids of amorphous ZrB₂, in which only the guest changes", "guest": "Zr", "host": "amorphous ZrB₂", "what": "One extra Zr atom, put in turn into each cell's roomiest void and the roomiest that lies 4.5 Å or more from that, and the lowest way that was found out of the place in which it comes to rest. That can be the site of a host atom, which it has pushed away. These are single hops, often uphill or with neighbours moving too, and not a path across the film.", "method": "Plane-wave PAW DFT in our DFT code, in neutral cells at the host's own lattice, with a Gaussian smearing of 0.1 eV and no vibrational terms. r²SCAN relaxed the atoms to about 0.025 eV/Å, and ran climbing-image elastic bands to 0.06, at the one k-point (¼, ¼, ¼) and without the program's default test that a top has only one unstable direction. Its energies are single points with a search for lower electronic states, on a shifted 2×2×2 mesh, with a smooth cutoff centred on 510 eV, and are extrapolated to no smearing. PBEsol and RPBE have the same structures, scaled to the host's volume in that functional, with no relaxation or search of their own, so a very low barrier can come out negative. They start from r²SCAN's state, or for a foreign guest from V to Ni afresh, with a moment on it.", "search": "The learned potential PET-MAD-S 1.6 let the guest fall, up to six times, to any lower state that it found within 2 Å or behind a barrier under 0.3 eV. It then pulled it in up to 16 directions until it rested in a well 2 Å or more away, and relaxed up to six of those paths. r²SCAN ran up to four of the lowest. From r²SCAN's start, another learned potential then made bands to up to 32 points around the guest, and r²SCAN ran up to three of the lowest. Where r²SCAN met a lower start, both searches proposed again from there, for up to six rounds in all. r²SCAN's lowest band from the last start that moves the guest 1.8 Å or more is given, with any that ends in a well preferred. In 4 of the voids a like guest's result pointed to a much lower path or site, so its path, or its whole structure with this guest in its place, was tried too, with more rounds from any lower start. ", "definitions": "The solution energy is the cell's with the guest, less the host's and that of an atom of the guest's element. Where the host relaxed to a lower state once the guest was taken out, that state is the reference (host_settled_by_eV). The barrier is the path's top over its start, and the top over the element is the sum of those two. Any settling of the glass along the path counts in its top and end. An element's reference is its crystal, relaxed in each functional: hexagonal close-packed Zr. A rate is (kT/h) exp(−barrier/kT), with that prefactor assumed, for a guest that is already at the start. It ignores the hop back, and so is no rate of diffusion. Neighbours lie within 0.45 Å of the sum of the two covalent radii. Charges and volumes are Bader's, and are null where the program warned of unstable basins at or beside the guest, and for Be, whose charges proved erratic. Moments are Hirshfeld's, and in a host that is otherwise no magnet a small one on the cell alone may be an artefact. atoms_near lists those within 3.6 Å of the guest, by their x, y and z from it in Å. band is at the one k-point, and gives each image's distance of the guest from its start in Å, and its energy in eV. Of the other bands, an unfinished one was usually stopped as too high, so its top is no saddle, and one to no well ends under 0.05 eV below its top. band's_warnings are the program's own codes. estimated_change_at_a_relaxed_volume_eV comes from the pressures and the bulk modulus, and isn't included in any value.", "lab_check": "This missed its check. It rests on three loose measurements of Cu's activation energy, with a mark of 25% on average. The last probably includes the energy of solution, and our mean top over the element is 58% under it. We found no value that we could use for amorphous Ta–N, Ta–Si–N, Ti–Si–N, W–N or a carbide. In 32 scored cases in metallic glasses the same barrier was on average 53% off, and too low in all. So these single hops' barriers and rates shouldn't be taken for those of long-range diffusion. No solution energy was checked.", "known_errors": "Sites differ, so in nitrides and carbides a case's mean solution energy has a standard error of about 0.24 eV (34% of its typical size), and its mean barrier one of 0.23 eV (18%). In other hosts those are 0.16 eV (26%) and 0.18 eV (16%). A missed path leaves a barrier too high, and a missed site leaves a solution energy too high and usually its barrier too low. A settling of the glass that no run exposed counts as binding, and leaves a solution energy too low. The later rounds of the search lowered the first round's top by over 0.1 eV in 161 of 791 voids. In 5% of hops the motion across the top is chiefly the host's, so the barrier of the guest's own step may differ. In 15 cases, a search twice as hard from another seed moved 90 solution energies by a mean of 0.24 eV (31% of their mean size): 22 down and 14 up by over 0.1 eV, and at worst by 2.0. It moved 88 barriers by a mean of 0.29 eV (22% of their mean size): 22 down and 24 up by over 0.1 eV, and at worst by 2.5. It moved those 15 cases' mean barriers by a mean of 0.16 eV (12% of their mean size). Going from the one k-point to the mesh moved 1309 barriers of voids and vacancies by a mean of 0.05 eV (5% of their mean size), and a 3×3×3 mesh then moved 16 voids' barriers by a mean of 0.02 eV (1% of their mean size). VASP's r²SCAN, on the same structures, differed from 23 barriers by a mean of 0.005 eV (0.5% of their mean size). The test of a top's order left 13 voids' barriers unchanged, 12 of them in metallic glasses. Three more, in trial cells of nitrides, gave no comparison, as the repeat found a lower start. No larger cell was tried.", "the_host": {"cells": "3 periodic cells with no surface, chosen from four or five for a low energy and no strong Bragg peak, though so small a cell can be partly ordered or demixed. Learned potentials quenched them from the melt (NEP89, under 1 GPa, at about 9 and 40 K/ps). The learned PET-MAD-S 1.6 annealed each briefly and kept whichever of 600 or more local disturbances, swaps of unlike atoms among them, lowered it, and r²SCAN relaxed it to about zero stress. Such a glass can still settle further, and a deposited film can be more porous, less pure or crystalline.", "atoms_in_a_cell": {"B": 80, "Zr": 40}, "in_r²SCAN_without_spin": {"density_g_cm3": 5.58, "one_cell's_rough_bulk_modulus_GPa": 190, "states_at_the_Fermi_level_per_eV_and_atom": 0.25, "mean_Bader_charges_e": {"B": -0.79, "Zr": 1.57}}}, "over_the_voids": {"solution_energy_eV": {"count": 6, "mean": {"r²SCAN": -0.05, "PBEsol": -0.14, "RPBE": -0.01}, "r²SCAN's_range": [-1.17, 1.44], "r²SCAN's_standard_error": 0.4, "methods'_agreement_beyond_0.05_eV": {"on_each_member's_sign": {"agree": 6, "disagree": 0}, "on_each_pair's_order": {"agree": 13, "disagree": 2}}}, "barrier_eV": {"count": 6, "mean": {"r²SCAN": 3.0, "PBEsol": 3.01, "RPBE": 2.86}, "r²SCAN's_range": [1.35], "r²SCAN's_standard_error": 0.58, "methods'_agreement_beyond_0.05_eV": {"on_each_member's_sign": {"agree": 6, "disagree": 0}, "on_each_pair's_order": {"agree": 14, "disagree": 0, "too_close_to_tell": 1}}}, "top_over_the_element_eV": {"count": 6, "mean": {"r²SCAN": 2.95, "PBEsol": 2.86, "RPBE": 2.85}, "r²SCAN's_range": [1.75], "r²SCAN's_standard_error": 0.6, "methods'_agreement_beyond_0.05_eV": {"on_each_member's_sign": {"agree": 6, "disagree": 0}, "on_each_pair's_order": {"agree": 12, "disagree": 1, "too_close_to_tell": 2}}}}, "voids": [{"cell": 1, "took_the_site_of_a_host_atom": "B", "solution_energy_eV": {"r²SCAN": -0.39, "PBEsol": -0.52, "RPBE": -0.37}, "barrier_eV": {"PBEsol": 5.58, "RPBE": 5.31}, "top_over_the_element_eV": {"PBEsol": 5.06, "RPBE": 4.94}, "end_over_start_eV": {"PBEsol": 5.28, "RPBE": 4.93}, "log10_of_the_hop's_rate_per_s": {"100 °C": {"r²SCAN": -61.1, "PBEsol": -62.5, "RPBE": -58.8, "spread": 3.7}, "400 °C": {"r²SCAN": -27.9, "PBEsol": -28.6, "RPBE": -26.6, "spread": 2.0}}, "in_r²SCAN": {"start's_distance_from_the_void_Å": 1.1, "at_the_start": {"neighbours": {"B": {"count": 7, "shortest_Å": 2.41, "mean_Å": 2.63}, "Zr": {"count": 9, "shortest_Å": 2.87, "mean_Å": 3.18}}, "charge_e": 1.21, "volume_Å³": 14.8, "moment_μB": 0.0, "atoms_near": "B 1.69 -1.28 -1.16; B -2.03 0.40 -1.38; B 0.55 -2.39 -0.64; B -0.50 -1.70 1.95; B 1.42 -0.05 -2.26; B 0.37 -0.28 2.64; Zr 1.87 -1.78 1.26; B 0.92 2.72 -0.71; Zr -1.54 2.58 -0.13; Zr 1.36 1.89 1.91; Zr -2.79 -0.52 1.24; Zr -0.74 -1.61 -2.54; Zr -0.19 1.50 -2.82; Zr 2.95 1.08 -0.58; Zr -1.81 -2.78 -0.10; B -3.00 -1.02 -1.45"}, "host_atoms_displaced_over_1_Å_at_the_start": {"B": 2}, "rise_in_the_cell's_pressure_on_insertion_GPa": 2.97, "estimated_change_at_a_relaxed_volume_eV": {"solution_energy": -0.21, "barrier": -0.31}, "at_the_top": {"neighbours": {"B": {"count": 5, "shortest_Å": 2.32, "mean_Å": 2.37}, "Zr": {"count": 8, "shortest_Å": 2.62, "mean_Å": 3.23}}, "charge_e": 0.94, "volume_Å³": 16.4, "moment_μB": 0.0, "atoms_near": "B 1.43 -0.49 1.75; B -0.89 -2.14 -0.13; B -1.49 -1.32 1.22; B -0.43 -0.44 2.27; B 2.55 0.04 -0.13; Zr 1.17 2.30 -0.46; Zr 1.44 -2.07 -0.96; Zr -2.02 1.70 1.24; Zr -3.04 -0.68 -0.77; Zr 0.64 -2.81 1.81; B -0.88 3.44 -0.17; B -0.06 3.30 1.33"}, "moving_most_across_the_top": "B, 2.3 Å from the guest", "at_the_end": {"neighbours": {"B": {"count": 5, "shortest_Å": 2.34, "mean_Å": 2.42}, "Zr": {"count": 7, "shortest_Å": 2.58, "mean_Å": 3.09}}, "charge_e": 0.92, "volume_Å³": 16.6, "moment_μB": 0.0}, "jump_Å": 2.69, "neighbours_left_behind": 10, "other_atoms_that_moved_over_1_Å": ["B 2.2", "B 1.7", "B 1.4", "Zr 1.0"], "band": [[0.0, 0.0], [0.0, 0.59], [0.0, 0.74], [0.1, 1.03], [0.1], [0.2, 2.72], [0.9, 4.46], [1.7, 5.39], [2.1, 5.58], [2.4, 5.26], [2.7, 5.03]], "other_bands'_tops_eV": ["5.58", "5.58", "6.13 (unfinished)", "6.38 (unfinished)"], "moved_with_spin": false, "rise_in_the_cell's_pressure_from_start_to_top_GPa": 1.81}}, {"cell": 1, "took_the_site_of_a_host_atom": "B", "barrier_eV": {"r²SCAN": 1.9, "PBEsol": 1.85, "RPBE": 1.82}, "end_over_start_eV": {"r²SCAN": 1.06, "PBEsol": 0.87, "RPBE": 1.05}, "log10_of_the_hop's_rate_per_s": {"100 °C": {"r²SCAN": -12.7, "PBEsol": -12.1, "RPBE": -11.7, "spread": 1.0}, "400 °C": {"r²SCAN": -1.1, "PBEsol": -0.7, "RPBE": -0.5, "spread": 0.6}}, "in_r²SCAN": {"start's_distance_from_the_void_Å": 1.8, "at_the_start": {"neighbours": {"B": {"count": 8, "shortest_Å": 2.36, "mean_Å": 2.53}, "Zr": {"count": 8, "shortest_Å": 2.83, "mean_Å": 3.27}}, "charge_e": 1.43, "volume_Å³": 13.8, "moment_μB": 0.0, "atoms_near": "B -1.06 0.52 -2.04; B -1.54 -0.10 1.79; B 2.09 -0.86 0.82; B -0.91 1.96 -1.09; B 2.32 0.70 0.33; B 1.62 0.56 1.88; B -1.78 1.54 1.25; Zr 0.05 -1.82 2.16; B -0.67 -2.96 0.01; Zr 1.26 1.51 -2.37; Zr -2.67 -1.56 0.13; Zr 0.06 3.03 0.77; Zr -3.17 1.07 -0.83; Zr -1.03 -2.04 -2.64; Zr 1.86 -2.95 -0.34; Zr -0.28 1.42 3.26"}, "host_atoms_displaced_over_1_Å_at_the_start": {"B": 4}, "rise_in_the_cell's_pressure_on_insertion_GPa": 3.82, "estimated_change_at_a_relaxed_volume_eV": {"solution_energy": -0.34, "barrier": 0.01}, "at_the_top": {"neighbours": {"B": {"count": 6, "shortest_Å": 2.22, "mean_Å": 2.51}, "Zr": {"count": 8, "shortest_Å": 2.84, "mean_Å": 3.27}}, "charge_e": 1.12, "volume_Å³": 15.5, "moment_μB": 0.0}, "moving_most_across_the_top": "B, 2.2 Å from the guest", "at_the_end": {"neighbours": {"B": {"count": 7, "shortest_Å": 2.35, "mean_Å": 2.61}, "Zr": {"count": 7, "shortest_Å": 2.6, "mean_Å": 3.12}}, "charge_e": 1.15, "volume_Å³": 14.8, "moment_μB": 0.0}, "jump_Å": 2.04, "neighbours_left_behind": 6, "other_atoms_that_moved_over_1_Å": ["B 1.8", "B 1.2"], "band": [[0.0, 0.0], [0.1, 0.28], [0.6, 0.29], [0.9, 1.58], [1.5, 1.99], [2.0, 1.5], [2.0, 1.13]], "other_bands'_tops_eV": ["2.75", "6.27 (unfinished)", "6.81 (unfinished)"], "moved_with_spin": false, "rise_in_the_cell's_pressure_from_start_to_top_GPa": -0.04}}, {"cell": 2, "solution_energy_eV": {"r²SCAN": 0.4, "PBEsol": 0.09, "RPBE": 0.36}, "barrier_eV": {"r²SCAN": 1.35, "PBEsol": 1.73, "RPBE": 1.41}, "top_over_the_element_eV": {"r²SCAN": 1.75, "PBEsol": 1.82, "RPBE": 1.77}, "end_over_start_eV": {"r²SCAN": 0.63, "PBEsol": 0.95, "RPBE": 0.78}, "log10_of_the_hop's_rate_per_s": {"100 °C": {"r²SCAN": -5.3, "PBEsol": -10.5, "RPBE": -6.2, "spread": 5.2}, "400 °C": {"r²SCAN": 3.0, "PBEsol": 0.2, "RPBE": 2.6, "spread": 2.8}}, "in_r²SCAN": {"start's_distance_from_the_void_Å": 0.7, "at_the_start": {"neighbours": {"B": {"count": 6, "shortest_Å": 2.33, "mean_Å": 2.58}, "Zr": {"count": 9, "shortest_Å": 2.71, "mean_Å": 3.22}}, "charge_e": 0.77, "volume_Å³": 16.6, "moment_μB": 0.0, "atoms_near": "B 2.02 -0.09 1.16; B 1.14 1.08 1.89; B -1.40 1.88 0.81; B -0.48 1.32 2.22; Zr 1.41 1.33 -1.90; B 1.43 -1.38 -1.90; Zr 0.30 -1.23 2.53; B -2.01 -1.99 -0.33; Zr -2.42 -0.22 1.58; Zr 0.39 -3.03 -0.12; Zr -0.98 -1.49 -2.54; Zr -2.02 1.60 -1.81; B 2.39 -1.77 1.38; B -3.27 -0.82 -0.69; B 1.03 -0.47 -3.40"}, "host_atoms_displaced_over_1_Å_at_the_start": {"B": 1}, "rise_in_the_cell's_pressure_on_insertion_GPa": 2.29, "estimated_change_at_a_relaxed_volume_eV": {"solution_energy": -0.12, "barrier": -0.15}, "at_the_top": {"neighbours": {"B": {"count": 6, "shortest_Å": 2.34, "mean_Å": 2.69}, "Zr": {"count": 8, "shortest_Å": 2.6, "mean_Å": 3.19}}, "charge_e": 0.91, "volume_Å³": 16.5, "moment_μB": 0.0, "atoms_near": "B 1.54 0.47 1.70; Zr 0.93 2.10 -1.22; B -0.98 0.81 -2.30; B 0.47 0.12 -2.62; B 0.48 1.62 2.07; Zr -0.12 -2.67 0.58; Zr -1.54 -1.35 -1.82; B 2.11 -0.05 -1.94; B 1.90 -1.18 1.90; B -2.61 -1.52 0.42; Zr -0.13 -0.59 3.16; B -1.82 2.40 1.48; Zr 3.35 -0.11 0.28; Zr -2.51 2.00 -1.09; B 1.50 -2.84 -1.42; Zr -2.79 0.28 2.13; B -0.92 1.89 2.87; B 2.76 -1.75 -1.49"}, "moving_most_across_the_top": "the guest", "at_the_end": {"neighbours": {"B": {"count": 8, "shortest_Å": 2.37, "mean_Å": 2.6}, "Zr": {"count": 7, "shortest_Å": 2.54, "mean_Å": 3.08}}, "charge_e": 1.05, "volume_Å³": 14.3, "moment_μB": 0.0}, "jump_Å": 1.84, "neighbours_left_behind": 7, "other_atoms_that_moved_over_1_Å": ["B 1.8", "B 1.7", "B 1.2"], "band": [[0.0, 0.0], [0.1, 0.13], [0.1, 0.57], [0.1, 1.2], [0.2, 1.09], [0.2, 0.66], [0.1, 0.59], [0.3, 0.98], [0.9], [1.6, 1.23], [1.8, 0.93]], "other_bands'_tops_eV": ["2.73", "2.96 (unfinished)", "3.33 (unfinished)", "3.66 (unfinished)", "3.82 (unfinished)", "4.24 (unfinished)"], "moved_with_spin": false, "rise_in_the_cell's_pressure_from_start_to_top_GPa": 1.17}}, {"cell": 2, "solution_energy_eV": {"r²SCAN": 1.44, "PBEsol": 1.46, "RPBE": 1.51}, "barrier_eV": {"r²SCAN": 3.08, "PBEsol": 2.96, "RPBE": 2.88}, "top_over_the_element_eV": {"r²SCAN": 4.52, "PBEsol": 4.42, "RPBE": 4.39}, "end_over_start_eV": {"r²SCAN": 1.08, "PBEsol": 1.08, "RPBE": 1.01}, "log10_of_the_hop's_rate_per_s": {"100 °C": {"r²SCAN": -28.7, "PBEsol": -27.1, "RPBE": -26.0, "spread": 2.7}, "400 °C": {"r²SCAN": -9.9, "PBEsol": -9.0, "RPBE": -8.4, "spread": 1.5}}, "in_r²SCAN": {"start's_distance_from_the_void_Å": 1.0, "at_the_start": {"neighbours": {"B": {"count": 8, "shortest_Å": 2.19, "mean_Å": 2.61}, "Zr": {"count": 8, "shortest_Å": 2.52, "mean_Å": 3.14}}, "charge_e": 1.01, "volume_Å³": 14.0, "moment_μB": 0.0}, "host_atoms_displaced_over_1_Å_at_the_start": {"B": 1}, "rise_in_the_cell's_pressure_on_insertion_GPa": 2.94, "estimated_change_at_a_relaxed_volume_eV": {"solution_energy": -0.2, "barrier": -0.07}, "at_the_top": {"neighbours": {"B": {"count": 7, "shortest_Å": 2.19, "mean_Å": 2.43}, "Zr": {"count": 8, "shortest_Å": 2.56, "mean_Å": 3.34}}, "charge_e": 1.25, "volume_Å³": 14.3, "moment_μB": 0.0, "atoms_near": "B -1.02 -1.70 0.93; B -2.06 -0.43 0.78; B 2.25 0.06 0.29; B -1.73 -1.36 -0.61; B 1.79 -1.45 -0.28; Zr 1.21 2.08 -0.88; B -1.25 2.49 0.18; Zr -2.40 0.80 -1.31; B 1.27 -1.66 -1.99; Zr 1.11 -2.06 2.23; Zr -0.11 -3.21 -0.90; Zr 0.07 2.52 2.29; B -0.32 1.98 -2.88"}, "moving_most_across_the_top": "the guest", "at_the_end": {"neighbours": {"B": {"count": 9, "shortest_Å": 2.17, "mean_Å": 2.42}, "Zr": {"count": 7, "shortest_Å": 2.71, "mean_Å": 3.1}}, "charge_e": 1.29, "volume_Å³": 12.4, "moment_μB": 0.0}, "jump_Å": 3.84, "neighbours_left_behind": 11, "other_atoms_that_moved_over_1_Å": ["B 2.1"], "band": [[0.0, 0.0], [0.1, 1.26], [0.1, 1.69], [0.1, 1.86], [0.2, 2.22], [0.3, 2.12], [0.3, 1.63], [1.7, 3.11], [3.2, 1.16], [3.6, 1.86], [3.8, 0.92]], "other_bands'_tops_eV": ["3.75", "4.36 (unfinished)", "5.02 (unfinished)", "5.13 (unfinished)"], "moved_with_spin": false, "rise_in_the_cell's_pressure_from_start_to_top_GPa": 0.51}}, {"cell": 3, "solution_energy_eV": {"r²SCAN": -1.17, "PBEsol": -0.96, "RPBE": -0.99}, "barrier_eV": {"r²SCAN": 3.01, "PBEsol": 2.88, "RPBE": 2.83}, "top_over_the_element_eV": {"r²SCAN": 1.84, "PBEsol": 1.92, "RPBE": 1.84}, "end_over_start_eV": {"r²SCAN": 2.79, "PBEsol": 2.68, "RPBE": 2.61}, "log10_of_the_hop's_rate_per_s": {"100 °C": {"r²SCAN": -27.8, "PBEsol": -26.1, "RPBE": -25.3, "spread": 2.5}, "400 °C": {"r²SCAN": -9.4, "PBEsol": -8.5, "RPBE": -8.0, "spread": 1.4}}, "in_r²SCAN": {"start's_distance_from_the_void_Å": 1.3, "at_the_start": {"neighbours": {"B": {"count": 9, "shortest_Å": 2.34, "mean_Å": 2.57}, "Zr": {"count": 8, "shortest_Å": 2.85, "mean_Å": 3.37}}, "charge_e": 1.53, "volume_Å³": 13.5, "moment_μB": 0.0}, "host_atoms_displaced_over_1_Å_at_the_start": {"B": 4, "Zr": 1}, "rise_in_the_cell's_pressure_on_insertion_GPa": 4.09, "estimated_change_at_a_relaxed_volume_eV": {"solution_energy": -0.36, "barrier": -0.11}, "at_the_top": {"neighbours": {"B": {"count": 9, "shortest_Å": 2.29, "mean_Å": 2.58}, "Zr": {"count": 6, "shortest_Å": 2.82, "mean_Å": 3.23}}, "charge_e": 1.36, "volume_Å³": 14.0, "moment_μB": 0.0}, "moving_most_across_the_top": "B, 2.4 Å from the guest", "at_the_end": {"neighbours": {"B": {"count": 9, "shortest_Å": 2.27, "mean_Å": 2.57}, "Zr": {"count": 6, "shortest_Å": 2.83, "mean_Å": 3.21}}, "charge_e": 1.38, "volume_Å³": 13.7, "moment_μB": 0.0}, "jump_Å": 2.76, "neighbours_left_behind": 9, "other_atoms_that_moved_over_1_Å": ["Zr 1.7", "B 1.3", "B 1.2", "B 1.1"], "band": [[0.0, 0.0], [0.0, 0.09], [0.1, 0.41], [0.2, 0.49], [0.1, 0.53], [0.1, 1.51], [0.9, 2.07], [1.8, 2.53], [2.6, 2.78], [2.7, 3.2], [2.8, 2.91]], "other_bands'_tops_eV": ["3.69 (unfinished)", "4.48 (unfinished)", "6.67 (unfinished)"], "moved_with_spin": false, "rise_in_the_cell's_pressure_from_start_to_top_GPa": 0.55}}, {"cell": 3, "doubts": ["Some of these results are doubtful; see the notes after them."], "solution_energy_eV": {"r²SCAN": -0.93, "PBEsol": -1.24, "RPBE": -0.84}, "barrier_eV": {"r²SCAN": 3.19, "PBEsol": 3.05, "RPBE": 2.91}, "top_over_the_element_eV": {"r²SCAN": 2.26, "PBEsol": 1.82, "RPBE": 2.06}, "end_over_start_eV": {"r²SCAN": 0.09, "PBEsol": 0.03, "RPBE": 0.0}, "log10_of_the_hop's_rate_per_s": {"100 °C": {"r²SCAN": -30.1, "PBEsol": -28.3, "RPBE": -26.3, "spread": 3.8}, "400 °C": {"r²SCAN": -10.7, "PBEsol": -9.7, "RPBE": -8.6, "spread": 2.1}}, "host_settled_by_eV": {"r²SCAN": 0.49}, "in_r²SCAN": {"start's_distance_from_the_void_Å": 0.9, "at_the_start": {"neighbours": {"B": {"count": 8, "shortest_Å": 2.36, "mean_Å": 2.56}, "Zr": {"count": 8, "shortest_Å": 2.88, "mean_Å": 3.2}}, "charge_e": 1.15, "volume_Å³": 14.9, "moment_μB": 0.0, "atoms_near": "B -0.84 -1.78 -1.30; B 2.18 0.76 0.75; B 2.07 0.99 -1.02; B 0.43 -2.48 -0.24; B 1.12 1.60 1.72; B -0.48 1.93 1.73; B -2.37 -1.07 -0.66; B -0.57 -0.63 -2.58; Zr 0.44 2.82 -0.37; Zr 1.58 -1.41 -1.96; Zr -2.71 0.73 0.87; Zr 1.70 -1.97 1.78; Zr -1.51 -2.37 1.45; Zr -0.41 0.03 3.23"}, "host_atoms_displaced_over_1_Å_at_the_start": {"B": 9, "Zr": 1}, "rise_in_the_cell's_pressure_on_insertion_GPa": 1.58, "estimated_change_at_a_relaxed_volume_eV": {"solution_energy": -0.18, "barrier": -0.13}, "at_the_top": {"neighbours": {"B": {"count": 8, "shortest_Å": 2.46, "mean_Å": 2.64}, "Zr": {"count": 8, "shortest_Å": 2.89, "mean_Å": 3.32}}, "charge_e": 1.35, "volume_Å³": 15.0, "moment_μB": 0.0}, "moving_most_across_the_top": "B, 5.9 Å from the guest", "at_the_end": {"neighbours": {"B": {"count": 10, "shortest_Å": 2.34, "mean_Å": 2.51}, "Zr": {"count": 8, "shortest_Å": 3.07, "mean_Å": 3.53}}, "charge_e": 1.65, "volume_Å³": 13.6, "moment_μB": 0.0}, "jump_Å": 2.61, "neighbours_left_behind": 8, "other_atoms_that_moved_over_1_Å": ["Zr 2.8", "B 2.1", "B 1.6", "B 1.1", "B 1.1"], "band": [[0.0, 0.0], [0.2, 0.3], [0.3, 0.77], [0.4, 2.19], [0.5, 3.01], [0.6, 2.51], [0.6, 3.06], [0.7, 1.94], [1.2, 1.59], [1.9, 1.13], [2.6, 0.08]], "other_bands'_tops_eV": ["5.88", "3.49 (unfinished)", "5.41 (unfinished)"], "proposed_paths_that_gave_no_band": 1, "moved_with_spin": false, "rise_in_the_cell's_pressure_from_start_to_top_GPa": 0.78}, "notes_on_the_results": {"doubts": ["The motion across the top is chiefly that of other atoms, so the barrier of the hopping atom's own step may differ.", "The host settled by 0.5 eV around this guest, so its cell is no longer quite the one that other guests met."]}}], "run_times": ["a search for paths on the learned potential PET-MAD-S 1.6 (121 atoms): 3,165 s on 16 vCPUs (Intel Xeon).", "r²SCAN relaxations and elastic bands in our DFT code, for a guest in a void, 25 runs (121 atoms): 21 to 107 s each on one H100.", "searches for saddles and their ends with a learned potential, and not DFT, 11 runs (121 atoms): 21 to 92 s each on one shared H100.", "a search for paths on the learned potential PET-MAD-S 1.6, 5 runs (121 atoms): 1,026 to 2,605 s each on 4 vCPUs (AMD EPYC, Intel Xeon).", "searches for lower electronic states, and single points in r²SCAN, PBEsol and RPBE, in our DFT code, 9 runs (120 to 121 atoms): 23 to 67 s each on one H100.", "r²SCAN relaxation of an element's crystal in our DFT code (2 atoms): 12 s on 8 vCPUs (AMD EPYC).", "PBEsol relaxation of an element's crystal in our DFT code (2 atoms): 8 s on 8 vCPUs (AMD EPYC).", "RPBE relaxation of an element's crystal in our DFT code (2 atoms): 9 s on 8 vCPUs (AMD EPYC).", "searches for lower electronic states, and single points in r²SCAN, PBEsol and RPBE, in our DFT code (120 atoms): 20 s on one H200."]}